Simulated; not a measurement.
{"material": "amorphous Hf₈₃Sc₁₁Ta₆ oxide", "family": "amorphous high-κ oxides", "design": {"base": "Hf", "second": "Sc", "second_percent": 11, "third": "Ta", "third_percent": 6, "fourth": null, "fourth_percent": 0, "nitrogen": 0}, "nominal_atomic_percent": {"Hf": 27.9, "O": 66.39, "Sc": 3.7, "Ta": 2.02}, "method": "The learned potential PET-MAD-S 1.6 cooled 6 melts of about 101 atoms (starting temperature 4000 to 4400 K) at 89 to 290 K/ps, with its pressure corrected to DFT's, to 45% of their starting temperature, and then to 300 K in a few ps. r²SCAN+rVV10 then relaxed each glass's atoms and volume at 0 K. Springs kept the hot anions from pairing. So fast a quench leaves more disorder than a real glass has, and the composition may really crystallise or unmix. VASP then calculated the cells in r²SCAN+rVV10 at one k-point, without spin. A cell counts as relaxed if no force is over 0.15 eV/Å. A learned potential proposes how the ions follow a strain or a field, and directions in which it slides are pinned. That can leave one cell's modulus a fifth too high. The moduli are Voigt's averages, an upper bound. Neighbours are counted within 1.32 times the cation's usual distance to its three nearest anions, and their means are over the cations. The mean bond length averages each kind of bond's median. The formation energy is from the elements' crystals and molecules, whose runs had their own cutoff and k-meshes, with no correction. The electrons' responses are plain r²SCAN's. The spectrum is of independent electrons on a finer mesh, with the empty bands raised by HSE06's shift. Tauc's line is fitted where α is 30,000 to 200,000 per cm, and no gap is given where it ends well below the cells' lowest transitions. The index is at 633 nm, from ε∞ in a finite field, with that spectrum's dispersion.", "check_against_measurements": {"summary": "Against measurements on dense films and bulk glasses of oxides and oxynitrides, this method's mean error, and its root-mean-square error in a change, were: density 1% low and 5% (45 cases); Young's modulus 18% low and 21% (29 cases); index 1% high and 3% (34 cases); dielectric constant κ 3% low and 37% (76 cases); Tauc gap 13% low and 23% (31 cases, and 1 with no value). Over amorphous materials of all sorts, they were 1% high and 2% for 50 bond lengths, and 1% high and 13% for 53 coordination numbers. No formation energy or thermal conductivity was compared.", "properties": {"density": {"bar": "met", "least_change_taken_as_resolved": "12%"}, "Young's modulus": {"bar": "missed, with an error in a change of 21% (23% among films), against a bar of 11% and 64% for predicting no change", "least_change_taken_as_resolved": "26%"}, "refractive index": {"bar": "missed, with an error in a change of 4.1% among films, against a bar of 3.5% and 19% for predicting no change", "least_change_taken_as_resolved": "7%"}, "dielectric constant κ": {"bar": "missed, with an error in a change of 37% (45% among films), against a bar of 15% and 90% for predicting no change", "least_change_taken_as_resolved": "57%"}, "Tauc gap": {"bar": "missed, with an error in a change of 23%, against a bar of 9% and 39% for predicting no change", "least_change_taken_as_resolved": "26%"}, "mean bond length": {"bar": "missed, with an error in a change of 2.7% among films, against a bar of 2% and 22% for predicting no change", "least_change_taken_as_resolved": "4%"}, "mean coordination number": {"bar": "missed, with an error in a change of 13% (15% among films), against a bar of 10% and 69% for predicting no change", "least_change_taken_as_resolved": "17%"}}}, "density_g_per_cm3": {"mean": 8.935, "standard_error": 0.111, "cells": 6}, "youngs_modulus_gpa": {"mean": 146.534, "standard_error": 8.446, "cells": 6}, "refractive_index": {"mean": 2.109, "standard_error": 0.018, "cells": 4}, "static_dielectric_constant": {"mean": 20.933, "standard_error": 1.049, "cells": 4}, "tauc_gap_ev": {"mean": 5.244, "standard_error": 0.032, "cells": 4}, "mean_coordination": {"mean": 6.399, "standard_error": 0.088, "cells": 6}, "mean_bond_length_angstrom": {"mean": 2.104, "standard_error": 0.008, "cells": 6}, "formation_energy_ev_per_atom": {"mean": -3.697, "standard_error": 0.008, "cells": 6}, "reuss_lower_bound_on_youngs_modulus_gpa": 129.069, "neighbours": {"Hf": {"O": {"number": 6.456, "median_distance_angstrom": 2.109}}, "O": {"Hf": {"number": 2.721, "median_distance_angstrom": 2.109}, "Sc": {"number": 0.337, "median_distance_angstrom": 2.113}, "Ta": {"number": 0.182, "median_distance_angstrom": 2.0}}, "Sc": {"O": {"number": 6.136, "median_distance_angstrom": 2.113}}, "Ta": {"O": {"number": 6.083, "median_distance_angstrom": 2.0}}}, "spectrum": {"note": "Near and below the gap it includes the defect states that so fast a quench leaves.", "photon_energy_ev": [4.2, 4.7, 5.2, 5.7, 6.2, 6.7, 7.2, 7.7, 8.2], "epsilon_2": [0.0, 0.0, 0.027, 0.292, 1.033, 2.368, 3.851, 4.873, 5.474]}, "notes_on_the_results": {"remarks": ["3 of the 6 melts showed Bragg peaks at first, and ended amorphous only when cooled again, faster.", "HSE06's highest filled and lowest empty levels at Γ, which may be a defect's, lie 5.25, 5.35, 5.02, 5.14 eV apart in the cells. It puts the six levels on each side of the gap 1.12 eV further apart, on average, than r²SCAN does.", "Tauc's line is fitted to the cells' mean r²SCAN spectrum of independent electrons, raised by that much, where α is 30,000 to 200,000 cm⁻¹. α first reaches 10,000 cm⁻¹ at 5.40 eV and 100,000 cm⁻¹ at 6.15 eV.", "The cells' own indices are 2.060, 2.104, 2.130, 2.139, and those cells' mean density is 8.953 g/cm³."]}, "run_times": ["melt and quench on the learned potential PET-MAD-S 1.6 (with VASP's single points, to correct its pressure), 6 runs (99 to 101 atoms): 7,357 to 10,701 s each on 4 vCPUs (AMD EPYC).", "r²SCAN+rVV10 relaxation in VASP, 6 runs (99 to 101 atoms): 511 to 1,324 s each on 16 vCPUs (AMD EPYC).", "r²SCAN response to a field in VASP, 4 runs (101 atoms): 1,834 to 2,826 s each on 16 vCPUs (AMD EPYC, Intel Xeon).", "r²SCAN+rVV10 force constants in VASP, 4 runs (101 atoms): 600 to 952 s each on 16 vCPUs (AMD EPYC, Intel Xeon).", "r²SCAN+rVV10 elastic constants in VASP, 6 runs (99 to 101 atoms): 1,278 to 2,597 s each on 16 vCPUs (AMD EPYC, Intel Xeon).", "HSE06 levels in VASP, 4 runs (101 atoms): 301 to 388 s each on 16 vCPUs (AMD EPYC).", "r²SCAN optical spectrum in VASP, 4 runs (101 atoms): 608 to 939 s each on 16 vCPUs (AMD EPYC, Intel Xeon)."]}